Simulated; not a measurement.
{"formula": "Sr3PdAg2", "space_group": "Pnma", "property": "plasma frequency and Fermi velocity", "method": {"name": "r²SCAN", "program": "The DFT code and BoltzTraP2 26.3.1", "known_error": "In our tests on 28 metals, its plasma frequencies missed the measured ones by 13% in the median and were mostly too high, most of all in the magnets Fe and FeSn, at 1.7 and 2.6 times the measured."}, "notes": ["BoltzTraP2 interpolated the bands from 915 irreducible k-points. The sums over the Fermi surface are at 300 K, without spin–orbit coupling. The plasma frequency is Drude's, unscreened. All electrons are taken to have one mean free path λ, which isn't calculated. Correlations that make electrons heavier are left out."], "structure": {"cell": {"a": 12.888, "b": 4.544, "c": 12.69}, "sites": [["Sr", "4c", 0.051, 0.25, 0.1296], ["Sr", "4c", 0.2257, 0.25, 0.8016], ["Sr", "4c", 0.3852, 0.25, 0.0542], ["Pd", "4c", 0.1237, 0.25, 0.3748], ["Ag", "4c", 0.303, 0.25, 0.4975], ["Ag", "4c", 0.485, 0.25, 0.8113]], "relaxed_in": "r²SCAN", "starting_structure": "a calculated one from the Alexandria database"}, "values": {"plasma_frequency_eV": 2.12, "rms_fermi_velocity_1e5_m_per_s": 3.2, "resistivity_times_mean_free_path_1e-16_ohm_m2": 38.2, "lowest_plasma_frequency_eV": 1.94, "highest_plasma_frequency_eV": 2.32, "resistivity_times_mean_free_path_along_best_axis_1e-16_ohm_m2": 32.9, "resistivity_times_mean_free_path_along_worst_axis_1e-16_ohm_m2": 43.5}, "ground_state": {"method": "r²SCAN", "program": "dft", "energy_above_hull_meV_per_atom": 20, "magnetic_order": "none"}, "notes_on_the_results": {"notes": ["The plasma frequency is 2.32 eV along b, 2.06 along c and 1.94 along a, with a root mean square of 2.12. On their own k-mesh, these sums have 0.52 states per eV and atom at the Fermi level.", "The resistivity times λ is 32.9 × 10⁻¹⁶ Ω m² along b, 39.6 along c and 43.5 along a, with a harmonic mean of 38.2."]}, "run_times": {"this_property": ["r²SCAN single point with band energies, 10 runs (24 atoms, 81 k-points): from 35 s (bands at 65 k-points) to 3.0 min (bands at 320 k-points) on 16 vCPUs, summing to 16 min.", "BoltzTraP2, band interpolation and Boltzmann transport, 5 runs (24 atoms): from 3 s (10 bands, 65 irreducible k-points) to 6 s (12 bands, 915 irreducible k-points) on 4 vCPUs (AMD EPYC), summing to 20 s.", "Together these used 4.4 vCPU-hours."]}}